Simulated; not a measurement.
{"formula": "PbCdI4", "space_group": "C2/m", "property": "refractive index and optical absorption", "method": {"name": "r²SCAN with spin–orbit coupling, by independent particles, with the shift that would give HSE06's gap without the coupling, and without excitons, local fields or phonons", "program": "dft", "known_error": "In our tests it missed 15 measured gaps of compounds of Tl, Pb or Bi by 0.4 eV on average, mostly too low, and eight refractive indices were 4% too high."}, "notes": ["Each transition is smeared by 0.1 eV, which limits how well an onset is placed.", "Local fields would lower the index and the absorption most for light polarised perpendicular to its layers. In our tests on four layered semiconductors, that index less the one within the layers was 0.2 to 0.6 too high, so a large birefringence may be half the real one, and a small one many times too small or of the wrong sign.", "In our tests on five halides of Tl or Pb, HSE06's gap with the coupling was 0.4 to 1.0 eV narrower than the measured one.", "The remaining notes are on the crystal's structure and ground state.", "Without spin–orbit coupling, the gap in r²SCAN+rVV10 of a halide of Tl or Pb is typically about 10% too narrow.", "With spin–orbit coupling a gap in r²SCAN+rVV10 is usually too narrow, so it needn't be nearer the real one than the gap without."], "values": {"refractive_index_at_long_wavelengths": 2.41, "electronic_permittivity": 5.82, "refractive_index_at_589_nm": 2.64, "refractive_index_at_589_nm_by_polarisation": {"nearly perpendicular to the bc plane": 2.55, "along b": 2.66, "at 8° from c": 2.7}, "birefringence_at_long_wavelengths": 0.107, "birefringence_at_589_nm": 0.152, "abbe_number": null, "onset_of_direct_absorption_at_1_per_μm_eV": 2.73, "onset_above_band_gap_eV": 0.11, "onset_of_direct_absorption_at_10_per_μm_eV": 3.04, "direct_absorption_at_589_nm_per_μm": 0, "efficiency_of_an_ideal_solar_cell_0.5_μm_thick_by_direct_absorption_percent": 7.7}, "structure": {"cell": {"a": 15.826, "b": 4.379, "c": 7.738, "beta": 118.32}, "sites": [["Pb", "2a", 0, 0, 0], ["Cd", "2d", 0, 0.5, 0.5], ["I", "4i", 0.1258, 0, 0.7733], ["I", "4i", 0.3697, 0, 0.6823]], "relaxed_in": "r²SCAN+rVV10", "starting_structure": "a calculated one, made by putting other elements into a structure from the Materials Project or the Crystallography Open Database and relaxing it with the learned potential PET-OMat"}, "ground_state": {"method": "r²SCAN+rVV10", "program": "dft", "energy_above_hull_meV_per_atom": 16, "magnetic_order": "none"}, "notes_on_the_results": {"notes": ["Every transition is moved up by 0.40 eV, which without the coupling would make the least direct gap 3.29 eV, as in HSE06. The coupling narrows r²SCAN's least direct gap by 0.56 eV, to 2.32 eV, which the shift makes 2.72 eV. It narrows r²SCAN's band gap by 0.17 eV, and the same change turns the 2.79 eV in HSE06 into 2.62 eV.", "Some polarisation reaches 1 per μm at 2.72 eV, and at 2.82 eV all of them do, a spread of 0.10 eV. The first polarisation lies along b and the last at 5° from a, 90° apart.", "Up to 10 eV, the mean ε₂, smoothed by 0.1 eV, has a peak of 7.9 at 4.9 eV.", "The mean index rises by 0.2487 from 656 to 486 nm, for an Abbe number of 6.6, which doesn't count, since the crystal absorbs at or near those wavelengths.", "Sunlight (AM1.5G) offers 4.8 mA/cm² above the band gap of 2.62 eV, of which a film 500 nm thick on a mirror, with no reflection at its front, absorbs 3.6 by direct transitions. With only the radiative loss of a perfect absorber with that gap, a film's efficiency would be 7.7%.", "Without the coupling, by the same functional and shift, absorption would reach 1 per μm at 3.29 eV, which is 0.50 eV above its band gap of 2.79 eV; the spread between polarisations would be 0.11 eV; the index at 589 nm would be 2.51; the Abbe number would be 11.2; a film's efficiency would be 1.8%."]}, "run_times": {"this_property": ["r²SCAN single point, 2 runs (6 atoms): 16 s (48 k-points) and 48 s (200 k-points) on 4 vCPUs (Intel Xeon).", "r²SCAN single point with band energies, 2 runs (6 atoms, 48 k-points): 17 s (bands at 22 k-points) and 39 s (bands at 93 k-points) on 4 vCPUs (Intel Xeon).", "HSE06 single point with band energies (6 atoms, 48 k-points, bands at 4 k-points): 14 s on 16 vCPUs (Intel Xeon Platinum 8488C).", "r²SCAN+SOC single point with band energies (6 atoms, 48 k-points, with a search for the band edges over many further k-points): 17 s on 16 vCPUs (Intel Xeon).", "r²SCAN+SOC single point with independent-particle optics (6 atoms, 72 k-points, 1,944-point k-mesh for the optics, 182 bands): 8.3 min on 16 vCPUs (Intel Xeon).", "r²SCAN single point with independent-particle optics (6 atoms, 72 k-points, 1,944-point k-mesh for the optics, 91 bands): 30 s on 16 vCPUs (AMD EPYC).", "r²SCAN single point with independent-particle optics (6 atoms, 64 k-points, 32-point k-mesh for the optics, 91 bands, k·p interpolation between the k-points): 79 s on 4 vCPUs (Intel Xeon).", "Together these used 2.7 vCPU-hours."]}}